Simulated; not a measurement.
{"formula": "Ca2CuO3", "space_group": "Immm", "property": "pair of antisites", "of": {"defect": "Ca and Cu on each other's sites", "charge": 0}, "method": {"name": "r²SCAN supercell, relaxed in a fixed cell", "program": "dft", "known_error": "It wasn't checked against measurement; in seven tests a larger cell changed it by up to 0.34 eV, and may change it by more where the two atoms aren't neighbours or leave their sites."}, "notes": ["Two nearby atoms of unlike elements, from among Ca and Cu, were exchanged in an antiferromagnetic supercell of 72 atoms that repeats every 10.0 Å, and all atoms were relaxed in the fixed cell.", "Only the neutral defect was calculated, though in a crystal with a gap a charged one may cost less.", "The remaining notes are on the crystal's structure and ground state.", "r²SCAN can choose the wrong magnetic order, or give one to a crystal that really has none."], "caution": "The crystal's structure or ground state is in some doubt; see the notes after the results.", "values": {"energy_to_exchange_two_nearby_atoms_eV": 3.73}, "structure": {"cell": {"a": 3.248, "b": 3.774, "c": 12.142}, "sites": [["Ca", "4i", 0, 0, 0.3504], ["Cu", "2a", 0, 0, 0], ["O", "2d", 0.5, 0, 0.5], ["O", "4i", 0, 0, 0.1604]], "relaxed_in": "r²SCAN", "starting_structure": "a measured one from the Crystallography Open Database"}, "ground_state": {"method": "r²SCAN", "program": "dft", "energy_above_hull_meV_per_atom": 0, "magnetic_order": "antiferromagnetic"}, "notes_on_the_results": {"notes": ["The pair is Ca–Cu (3.08 Å), whose exchange takes 3.73 eV.", "The mean distance to the atoms that were nearest to each site goes from 2.45 to 2.50 Å with Cu on Ca's site (7 O, which end at 1.93 to 3.23 Å) and from 1.92 to 2.19 Å with Ca on Cu's site (4 O, which end at 2.09 to 2.31 Å). The distances that shorten by 0.4 Å or more, to under 3.6 Å, are 1 Ca–Cu from 3.25 to 2.72 Å, 1 Ca–Cu from 3.48 to 3.03 Å, 2 Cu–O from 2.46 to 2.02 Å, 1 Ca–O from 3.76 to 2.55 Å, 2 Ca–O from 3.79 to 3.31 Å, 2 Cu–O from 3.76 to 3.30 Å and 1 more, which may include new bonds. Besides, 1 Ca and 1 O move by 0.7 Å.", "The exchanged atoms' moments: Cu −0.5 μB, against −0.5 on its own site. Each is counted in a sphere whose size follows the atom's shortest bond, so part of a change can come from that. The crystal's gap in r²SCAN is 1.14 eV, and the swap leaves 1.0 empty states about 0.3 eV above the valence band. Further empty levels lie down to about 0.2 eV under the conduction band.", "A learned potential (PET-OMat) gave DFT its first guess. It also pushed the atoms around this pair to look for other minima, and the lowest that it reached in that way led DFT to the form that counts. Also relaxed: the same pair from its first guess, 0.09 eV higher.", "The remaining notes are on the crystal's structure and ground state.", "Without a U, the gap in r²SCAN of a compound with moments on an open d shell can be several times too narrow."]}, "run_times": {"this_property": ["The learned potential PET-OMat, relaxations of a supercell with an antisite pair (72 atoms, 1 defect position): 46 s on 16 vCPUs (Intel Xeon).", "r²SCAN relaxation in a fixed cell, 3 runs (72 atoms, 9 k-points, spin-polarised): from 68 s (5 steps) to 2.4 min (10 steps) on 16 vCPUs (AMD EPYC), summing to 5.0 min.", "r²SCAN single point, 9 runs (spin-polarised): from 18 s (12 atoms, 144 k-points) to 2.6 min (72 atoms, 24 k-points) on 16 vCPUs (AMD EPYC), summing to 11 min.", "r²SCAN single point (12 atoms, 54 k-points, spin-polarised): 20 s on 4 vCPUs (AMD EPYC).", "Together these used 4.4 vCPU-hours.", "Its runs, timed or not, include those on the perfect crystal."]}}